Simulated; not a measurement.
{"series": "Ions by the loss of EtCp from Al(EtCp)Meₙ, in the gas", "what_changes": "the number of Me ligands, n", "about": "These values are gathered from the members' own records, and the series may have further members that aren't given here. A pair of members is compared in the methods that have both. The methods disagree on it if two put it in opposite orders, each by more than any stated margin, and it's otherwise too close to tell if one is within that margin. Signs are counted likewise. A percentage is null where the mean size is within the margin. Agreement between methods doesn't show that they're right.", "quantities": [{"quantity": "the threshold at 0 K of dissociative attachment, with the electron on what is lost, in eV", "methods_and_checks": ["A threshold is the least energy that an electron has to bring for the parts at rest, with no barrier or resonance calculated, and a negative one means that the step gives out energy. Single points in PySCF, in a triple-zeta basis with diffuse functions (quadruple zeta for CCSD(T)), on ωB97X-D3(BJ) structures, with a shared spin–orbit shift and, unless the value is vertical, zero-point energy. A member may never have been made. Each ion has the lowest form that any start reached. Other isomers weren't searched for, and may lie lower. Thresholds of attachment aren't checked against measurements."], "members": [{"member": "e⁻ + Al(EtCp) → Al + EtCp⁻", "ωB97M-V": 2.35, "PBE0-D3(BJ)": 2.27, "r²SCAN-D4": 2.23, "B2GP-PLYP-D3(BJ)": 2.2, "CCSD(T)": 2.22}, {"member": "e⁻ + Al(EtCp)Me → AlMe + EtCp⁻", "ωB97M-V": 0.19, "PBE0-D3(BJ)": 0.47, "r²SCAN-D4": 0.58, "B2GP-PLYP-D3(BJ)": 0.25, "CCSD(T)": 0.2}, {"member": "e⁻ + Al(EtCp)Me2 → AlMe2 + EtCp⁻", "ωB97M-V": 1.82, "PBE0-D3(BJ)": 1.65, "r²SCAN-D4": 1.59, "B2GP-PLYP-D3(BJ)": 1.62, "CCSD(T)": 1.68}], "agreement": {"margin": 0.05, "all methods": {"on_each_member's_sign": {"agree": 3, "disagree": 0}, "on_each_pair's_order": {"agree": 3, "disagree": 0}}, "PBE0-D3(BJ) against ωB97M-V": {"on_each_member's_sign": {"agree": 3, "disagree": 0}, "on_each_pair's_order": {"agree": 3, "disagree": 0}, "mean_difference": 0.01, "mean_absolute_difference_as_percent_of_the_mean_size": 12.2, "mean_absolute_difference_in_changes_between_members_as_percent_of_their_mean_size": 20.8}, "r²SCAN-D4 against ωB97M-V": {"on_each_member's_sign": {"agree": 3, "disagree": 0}, "on_each_pair's_order": {"agree": 3, "disagree": 0}, "mean_difference": 0.0133, "mean_absolute_difference_as_percent_of_the_mean_size": 17.0, "mean_absolute_difference_in_changes_between_members_as_percent_of_their_mean_size": 28.7}, "B2GP-PLYP-D3(BJ) against ωB97M-V": {"on_each_member's_sign": {"agree": 3, "disagree": 0}, "on_each_pair's_order": {"agree": 3, "disagree": 0}, "mean_difference": -0.0967, "mean_absolute_difference_as_percent_of_the_mean_size": 9.4, "mean_absolute_difference_in_changes_between_members_as_percent_of_their_mean_size": 12.0}, "CCSD(T) against ωB97M-V": {"on_each_member's_sign": {"agree": 3, "disagree": 0}, "on_each_pair's_order": {"agree": 3, "disagree": 0}, "mean_difference": -0.0867, "mean_absolute_difference_as_percent_of_the_mean_size": 6.4, "mean_absolute_difference_in_changes_between_members_as_percent_of_their_mean_size": 6.9}}}, {"quantity": "the threshold at 0 K of dissociative ionisation, in eV", "methods_and_checks": ["A threshold is the least energy that an electron has to bring for the parts at rest, with no barrier or resonance calculated, and a negative one means that the step gives out energy. Single points in PySCF, in a triple-zeta basis with diffuse functions (quadruple zeta for CCSD(T)), on ωB97X-D3(BJ) structures, with a shared spin–orbit shift and, unless the value is vertical, zero-point energy. A member may never have been made. Each ion has the lowest form that any start reached. Other isomers weren't searched for, and may lie lower. The check that follows covers only the members that are marked as within it. On 16 measured thresholds of dissociative ionisation (of halomethanes, three hydrides and three carbonyls), ωB97M-V is off by a mean of 0.25 eV (2.1%), which passes the limit of 3% that was set beforehand, as do its trends."], "members": [{"member": "e⁻ + Al(EtCp) → Al⁺ + EtCp + 2 e⁻", "ωB97M-V": 9.68, "PBE0-D3(BJ)": 9.97, "r²SCAN-D4": 9.96, "B2GP-PLYP-D3(BJ)": 9.81, "CCSD(T)": 9.92}, {"member": "e⁻ + Al(EtCp)Me → AlMe⁺ + EtCp + 2 e⁻", "ωB97M-V": 9.59, "PBE0-D3(BJ)": 9.73, "r²SCAN-D4": 9.71, "B2GP-PLYP-D3(BJ)": 9.65, "CCSD(T)": 9.78}, {"member": "e⁻ + Al(EtCp)Me2 → AlMe2⁺ + EtCp + 2 e⁻", "ωB97M-V": 9.48, "PBE0-D3(BJ)": 9.46, "r²SCAN-D4": 9.43, "B2GP-PLYP-D3(BJ)": 9.45, "CCSD(T)": 9.58}], "agreement": {"margin": 0.05, "all methods": {"on_each_member's_sign": {"agree": 3, "disagree": 0}, "on_each_pair's_order": {"agree": 3, "disagree": 0}}, "PBE0-D3(BJ) against ωB97M-V": {"on_each_member's_sign": {"agree": 3, "disagree": 0}, "on_each_pair's_order": {"agree": 3, "disagree": 0}, "mean_difference": 0.137, "mean_absolute_difference_as_percent_of_the_mean_size": 1.6, "mean_absolute_difference_in_changes_between_members_as_percent_of_their_mean_size": 155.0}, "r²SCAN-D4 against ωB97M-V": {"on_each_member's_sign": {"agree": 3, "disagree": 0}, "on_each_pair's_order": {"agree": 3, "disagree": 0}, "mean_difference": 0.117, "mean_absolute_difference_as_percent_of_the_mean_size": 1.6, "mean_absolute_difference_in_changes_between_members_as_percent_of_their_mean_size": 165.0}, "B2GP-PLYP-D3(BJ) against ωB97M-V": {"on_each_member's_sign": {"agree": 3, "disagree": 0}, "on_each_pair's_order": {"agree": 3, "disagree": 0}, "mean_difference": 0.0533, "mean_absolute_difference_as_percent_of_the_mean_size": 0.8, "mean_absolute_difference_in_changes_between_members_as_percent_of_their_mean_size": 80.0}, "CCSD(T) against ωB97M-V": {"on_each_member's_sign": {"agree": 3, "disagree": 0}, "on_each_pair's_order": {"agree": 3, "disagree": 0}, "mean_difference": 0.177, "mean_absolute_difference_as_percent_of_the_mean_size": 1.8, "mean_absolute_difference_in_changes_between_members_as_percent_of_their_mean_size": 70.0}}}, {"quantity": "the threshold at 0 K of dissociative attachment, with the electron on what remains, in eV", "methods_and_checks": ["A threshold is the least energy that an electron has to bring for the parts at rest, with no barrier or resonance calculated, and a negative one means that the step gives out energy. Single points in PySCF, in a triple-zeta basis with diffuse functions (quadruple zeta for CCSD(T)), on ωB97X-D3(BJ) structures, with a shared spin–orbit shift and, unless the value is vertical, zero-point energy. A member may never have been made. Each ion has the lowest form that any start reached. Other isomers weren't searched for, and may lie lower. Thresholds of attachment aren't checked against measurements."], "members": [{"member": "e⁻ + Al(EtCp) → Al⁻ + EtCp", "ωB97M-V": 3.7, "PBE0-D3(BJ)": 3.38, "r²SCAN-D4": 3.22, "B2GP-PLYP-D3(BJ)": 3.63, "CCSD(T)": 3.52}, {"member": "e⁻ + Al(EtCp)Me2 → AlMe2⁻ + EtCp", "ωB97M-V": 2.56, "PBE0-D3(BJ)": 2.49, "r²SCAN-D4": 2.45, "B2GP-PLYP-D3(BJ)": 2.55, "CCSD(T)": 2.42}], "agreement": {"margin": 0.05, "all methods": {"on_each_member's_sign": {"agree": 2, "disagree": 0}, "on_each_pair's_order": {"agree": 1, "disagree": 0}}, "PBE0-D3(BJ) against ωB97M-V": {"on_each_member's_sign": {"agree": 2, "disagree": 0}, "on_each_pair's_order": {"agree": 1, "disagree": 0}, "mean_difference": -0.195, "mean_absolute_difference_as_percent_of_the_mean_size": 6.2, "mean_absolute_difference_in_changes_between_members_as_percent_of_their_mean_size": 21.9}, "r²SCAN-D4 against ωB97M-V": {"on_each_member's_sign": {"agree": 2, "disagree": 0}, "on_each_pair's_order": {"agree": 1, "disagree": 0}, "mean_difference": -0.295, "mean_absolute_difference_as_percent_of_the_mean_size": 9.4, "mean_absolute_difference_in_changes_between_members_as_percent_of_their_mean_size": 32.5}, "B2GP-PLYP-D3(BJ) against ωB97M-V": {"on_each_member's_sign": {"agree": 2, "disagree": 0}, "on_each_pair's_order": {"agree": 1, "disagree": 0}, "mean_difference": -0.04, "mean_absolute_difference_as_percent_of_the_mean_size": 1.3, "mean_absolute_difference_in_changes_between_members_as_percent_of_their_mean_size": 5.3}, "CCSD(T) against ωB97M-V": {"on_each_member's_sign": {"agree": 2, "disagree": 0}, "on_each_pair's_order": {"agree": 1, "disagree": 0}, "mean_difference": -0.16, "mean_absolute_difference_as_percent_of_the_mean_size": 5.1, "mean_absolute_difference_in_changes_between_members_as_percent_of_their_mean_size": 3.5}}}]}